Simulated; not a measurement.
{"formula": "YTaN2", "space_group": "Pnma", "property": "surface energy and work function", "of": {"face": "(0 0 1)", "termination": "half a plane of N, with Ta at 1.23 Å, Y at 1.47 Å, N at 2.63 Å, N at 2.81 Å, Y at 3.97 Å, Ta at 4.21 Å, 2 N at 5.47 Å and Ta at 6.73 Å beneath it as cut"}, "method": {"name": "r²SCAN on a slab", "program": "dft", "known_error": "In our r²SCAN tests, work functions were 0.2 eV too low on average and up to 0.7 (37 faces of 16 crystals), and five elements' mean surface energies within 21% of measurement; compounds' are untested."}, "notes": ["The surface stress is rough: in our test on one face of a metal, it went from 0.8 to 1.9 N/m with the mesh and the thickness.", "The cut leaves half of one plane on each side, and a face that ends in a whole plane can have very different values.", "The slab is bare and stoichiometric. A learned potential (PET-OMat) chose its cut and starting positions, from which r²SCAN relaxed it. A reconstruction may have been missed, and no other thickness was tried.", "The values leave out spin–orbit coupling."], "caution": "The crystal's structure or ground state is in some doubt; see the notes after the results.", "structure": {"cell": {"a": 5.65, "b": 3.228, "c": 11.004}, "sites": [["Y", "4c", 0.0891, 0.25, 0.1361], ["Ta", "4c", 0.4196, 0.25, 0.8854], ["N", "4c", 0.1625, 0.25, 0.758], ["N", "4c", 0.2407, 0.25, 0.4971]], "relaxed_in": "r²SCAN", "starting_structure": "a calculated one from the Alexandria database", "slab": {"atoms": 16, "thickness_A": 11.0, "surface_cell": {"a": 3.23, "b": 5.65, "gamma": 90.0}}}, "values": {"surface_energy_J_per_m2": 2.21, "work_function_eV": 4.48, "tensile_surface_stress_averaged_over_directions_N_per_m": -2.3, "outer_atoms_move_out_from_slab_middle_A": {"N": -0.34}}, "ground_state": {"method": "r²SCAN", "program": "dft", "energy_above_hull_meV_per_atom": 26, "magnetic_order": "none"}, "notes_on_the_results": {"notes": ["The cut breaks 21.9 Y–N (2.42 Å), 11.0 Ta–N (2.23 Å), 11.0 Ta–Ta (3.13 Å), 11.0 Y–Ta (3.33 Å) and 11.0 Y–Y (3.55 Å) bonds per nm², for the two new faces together.", "The remaining notes are on the crystal's structure and ground state.", "The ground state's bands, in r²SCAN, touch or overlap only slightly, and that functional can close a real gap."]}, "run_times": {"this_property": ["The learned potential PET-OMat, first guess at the structure, which DFT may not use (16 atoms): 11 s on 4 vCPUs (AMD EPYC).", "The learned potential PET-OMat, screening and relaxations of candidate slabs, 3 runs (at most 112 atoms): from 41 s (1 face) to 2.6 min (13 faces) on 16 vCPUs, summing to 4.2 min.", "r²SCAN relaxation in a fixed cell (64 atoms, 24 k-points, cell with vacuum, 8 steps): 2.2 min on 16 vCPUs (AMD EPYC).", "r²SCAN single point (64 atoms, 45 k-points, cell with vacuum): 78 s on 16 vCPUs (AMD EPYC).", "r²SCAN single point (16 atoms, 1,080 k-points): 1.9 min on 4 vCPUs (Intel Xeon 6975P-C).", "r²SCAN relaxation in a fixed cell, 2 runs (cell with vacuum): 19 s (16 atoms, 84 k-points, 6 steps) and 48 s (32 atoms, 48 k-points, 9 steps) on 16 vCPUs (AMD EPYC).", "r²SCAN single point, 4 runs: from 10 s (16 atoms, 1,020 k-points) to 26 s (32 atoms, 85 k-points, cell with vacuum) on 16 vCPUs (AMD EPYC), summing to 73 s.", "r²SCAN single point with band energies (32 atoms, 85 k-points, bands at 23 k-points, cell with vacuum): 32 s on 16 vCPUs (AMD EPYC).", "Together these used 3.0 vCPU-hours.", "These runs were for 3 cuts of its faces together."]}}